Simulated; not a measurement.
{"formula": "Sr3Y2UN6", "space_group": "C2/m", "property": "electric field gradients and quadrupole couplings", "method": {"name": "r²SCAN", "program": "dft", "known_error": "In our tests on 74 crystals, 83 quadrupole couplings of various elements lay typically 10% from the measured ones, and within 25% four times in five, though small ones can be far off."}, "notes": ["The gradients are for atoms at rest. Vzz is the tensor's principal value of largest size. A coupling is the size of eQVzz/h, for the isotope's tabulated quadrupole moment Q (Stone, IAEA, INDC(NDS)-0833, 2021). A site's number counts its element's sites in the structure's order. The gradients are calculated with harder PAW data than usual, which can change the gradients at elements other than U by about a tenth.", "Spin–orbit coupling is left out, which can move the gradients at and beside U. In our tests it moved some heavy elements' by next to nothing, and Bi's in Bi₂Se₃ by over half.", "The remaining notes are on the crystal's structure and ground state.", "In our tests against measurement, r²SCAN bound U₂N₃ too strongly, by 0.12 to 0.15 eV per atom, though it had UN's formation energy right.", "The gap in r²SCAN is typically 20 to 30% too narrow, by our tests.", "With spin–orbit coupling a gap in r²SCAN is usually too narrow, so it needn't be nearer the real one than the gap without."], "caution": "Some of these results are doubtful; see the notes after them.", "values": {"sites": {"Sr1": {"Vzz_1e21_V_per_m2": -10.8, "asymmetry": 0.4, "isotope": "87Sr", "quadrupole_coupling_size_MHz": 80.0, "highest_NQR_line_MHz": 13.2}, "Sr2": {"Vzz_1e21_V_per_m2": -8.75, "asymmetry": 0.0, "isotope": "87Sr", "quadrupole_coupling_size_MHz": 64.6, "highest_NQR_line_MHz": 10.8}, "Y": {"Vzz_1e21_V_per_m2": 5.94, "asymmetry": 0.0}, "U": {"Vzz_1e21_V_per_m2": 22.2, "asymmetry": 0.0, "Vzz_axis": "at 57° to its shortest bond (to N)"}, "N1": {"Vzz_1e21_V_per_m2": -0.32, "asymmetry": 0.66, "isotope": "14N", "quadrupole_coupling_size_MHz": 0.16, "highest_NQR_line_MHz": 0.146}, "N2": {"Vzz_1e21_V_per_m2": -0.34, "asymmetry": 0.89, "isotope": "14N", "quadrupole_coupling_size_MHz": 0.169, "highest_NQR_line_MHz": 0.164}}}, "structure": {"cell": {"a": 6.121, "b": 10.597, "c": 6.323, "beta": 108.84}, "sites": [["Sr", "2a", 0, 0, 0], ["Sr", "4g", 0, 0.3318, 0], ["Y", "4h", 0, 0.1665, 0.5], ["U", "2d", 0, 0.5, 0.5], ["N", "4i", 0.2612, 0, 0.7046], ["N", "8j", 0.2224, 0.346, 0.7055]], "relaxed_in": "r²SCAN", "starting_structure": "a calculated one from the Alexandria database"}, "ground_state": {"method": "r²SCAN", "program": "dft", "energy_above_hull_meV_per_atom": 0, "magnetic_order": "none"}, "notes_on_the_results": {"notes": ["Where the asymmetry is near 1, Vzz's sign and axis say little."]}, "run_times": {"this_property": ["r²SCAN single point with electric field gradients (12 atoms, 6×6×6 k-mesh, 800 eV cutoff): 30 s on 4 vCPUs (AMD EPYC)."]}}